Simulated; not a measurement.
{"formula": "CaPd5Sb3", "space_group": "Cmcm", "property": "optical response and colour of a metal", "method": {"name": "r²SCAN", "program": "dft", "known_error": "In our tests on 21 metals, its reflectance near 633 nm missed the measured one by 4 percentage points in the median, but by 19 to 28 in copper, TiN and AuAl₂, and in an earlier test by 38 in VN."}, "notes": ["The spectrum is that of independent particles, without local fields or spin–orbit coupling. The free electrons' damping isn't calculated, but taken as 0.1 eV. The transitions between bands are smeared by 0.1 eV, and their lifetimes, which would smooth peaks and dips, are left out.", "A reflectance is a flat surface's at normal incidence, and the colour is that of its mirror reflection in daylight. They and ε are means over polarisations. The film is free-standing and has that mean ε, and the sunlight is AM1.5G. The sphere is far smaller than the wavelength, and a value for a range is a mean over photon energy.", "The lowest plasmon is taken as the first energy at which ε₁ rises through zero with an ε₂ under 2, or under 5 if that zero is sharp. The strongest peak of energy loss can lie far higher. Over 8 eV ε₁ often grazes zero, so the plasmon can be many eV wide, and another zero could have counted. Its energy hasn't been tested against measurement."], "structure": {"cell": {"a": 4.091, "b": 14.085, "c": 13.117}, "sites": [["Ca", "4c", 0, 0.1078, 0.25], ["Pd", "4a", 0, 0, 0], ["Pd", "8f", 0, 0.1953, 0.5609], ["Pd", "8f", 0, 0.4489, 0.1447], ["Sb", "4c", 0, 0.8694, 0.25], ["Sb", "8f", 0, 0.3795, 0.5492]], "relaxed_in": "r²SCAN", "starting_structure": "a calculated one from the Alexandria database"}, "values": {"unscreened_plasma_energy_of_free_electrons_eV": 2.76, "least_unscreened_plasma_energy_over_polarisations_eV": 2.18, "polarisation_of_plasmon_and_onset": "along a", "lowest_plasmon_eV": 14.06, "interband_onset_eV": null, "reflectance_percent": {"450 nm": 45, "550 nm": 56, "633 nm": 60, "650 nm": 61}, "permittivity_at_633_nm": {"ε1": -6.6, "ε2": 16}, "interband_ε2": {"0.5 eV": 67, "0.75 eV": 55, "1 eV": 38, "1.25 eV": 29, "1.5 eV": 24, "2 eV": 15, "3 eV": 8.2, "5 eV": 6.0}, "plasmonic_quality_−ε1/ε2_at_633_nm": 0.41, "colour_CIELAB": {"L*": 79, "a*": 0, "b*": 10, "C*": 10}, "sunlight_absorbed_by_an_opaque_piece_percent": 41, "daylight_through_a_10_nm_film_percent": 33, "width_of_hyperbolic_range_eV": 0.0, "absorption_of_a_small_sphere_in_water_um2_per_um3": {"400 to 700 nm": 25, "700 to 1350 nm": 5.3}, "mean_interband_ε2_from_800_to_2500_nm": 41}, "ground_state": {"method": "r²SCAN", "program": "dft", "energy_above_hull_meV_per_atom": 58, "magnetic_order": "none"}, "notes_on_the_results": {"notes": ["The free electrons' plasma energy is 2.76 eV (3.4 along a, 2.5 along b and 2.2 along c). The plasmon is given for light polarised along a, where the crystal conducts best. That polarisation's ε₁ first rises through zero at 0.95 eV, but with an ε₂ of 29 that is too damped to count as a plasmon. The lowest zero that is sharp, or has little loss, is the plasmon at 14.06 eV.", "For light polarised along a, the ε₂ of the transitions between bands is already over 1 at 0.3 eV, the lowest energy that is looked at, so no onset is given. A clear window, in which it stays under 1 just above the plasmon, is looked for only where the plasmon lies under 5 eV.", "At 633 nm, depending on the polarisation, it reflects 57% along a, 62% along b and 60% along c, a contrast of 5 points.", "The absorption of a small sphere of it in water has no strong, clear peak between 0.5 and 5 eV, but rises to 58 μm² per μm³ by 5 eV. The sphere's plasmon needs ε₁ near −3.5 and a small ε₂.", "From 3.65 eV to 4.14 eV, ε₁ is negative for one polarisation and positive for another, and that is the widest of several such stretches. But to count as hyperbolic it has to be larger in size than ε₂ in both, and no such range is 0.05 eV wide. Within that stretch it comes nearest at 4.06 eV, where ε is 0.30 + 6.0i along a, −0.29 + 5.8i along b and −0.15 + 6.5i along c."]}, "run_times": {"this_property": ["r²SCAN single point with independent-particle optics (18 atoms, 180 k-points, 90-point k-mesh for the optics, 315 bands, k·p interpolation between the k-points): 2.8 min on 16 vCPUs (Intel Xeon)."]}}